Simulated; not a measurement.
{"formula": "NaBiCu2F8", "space_group": "I422", "property": "phonon spectrum", "method": {"name": "harmonic phonons by finite displacements in r²SCAN", "program": "The DFT code for the forces and phonopy 4.13 for the dynamical matrices, with our own scripts for the force constants, their interpolation and the sums", "known_error": "In our tests of r²SCAN on magnetic insulators, mostly with a U, the highest optical frequency at Γ, without any longitudinal shift, was typically 1% from the measured one and at worst 35% (17 crystals), and the entropy, which lacks the spins' part, up to 22% too low (4). Those tests had phonopy's usual interpolation, and not this one, which hasn't been tested against measurement. It's least sure for the softest sound waves, which it can make too stiff or too soft, and so for the displacements, above all in layers, chains or molecules."}, "notes": ["The force constants are from frozen waves at 4 distinct wavevectors, on a superlattice that is at least 10 Å across.", "The LO–TO splitting is from Born charges and ε∞ found by perturbation theory with PBEsol+U, on the crystal as relaxed in PBEsol+U, with a U of 7 eV on Cu, so the longitudinal modes and the highest frequency are less sure than the rest.", "The optical frequencies at Γ are without the shift of the longitudinal modes.", "The sums over the modes are given whether or not the crystal survives to each temperature, and leave out anharmonicity, thermal expansion and the spins' part.", "An instability between the calculated wavevectors could be missed, as could a weak one to a uniform strain.", "The Debye temperature is that of a Debye spectrum with the same mean frequency, and can lie far from the usual one, which rests on the sound waves.", "Wavevectors q are in the reciprocal axes of the conventional cell.", "The vibrations are calculated without spin–orbit coupling, which can shift them with such heavy atoms.", "The remaining notes are on the crystal's structure and ground state.", "r²SCAN can choose the wrong magnetic order, or give one to a crystal that really has none."], "caution": "The crystal's structure or ground state is in some doubt; see the notes after the results.", "structure": {"cell": {"a": 5.432, "c": 10.415}, "sites": [["Na", "2a", 0, 0, 0], ["Bi", "2b", 0, 0, 0.5], ["Cu", "4d", 0, 0.5, 0.25], ["F", "16k", 0.1737, 0.3185, 0.6239]], "relaxed_in": "r²SCAN", "starting_structure": "a calculated one, made by putting other elements into a structure from the Materials Project or the Crystallography Open Database and relaxing it with the learned potential PET-OMat"}, "values": {"has_imaginary_modes": false, "highest_frequency_cm-1": 556, "optical_frequencies_at_gamma_cm-1": [71, 72, 72, 108, 108, 124, 136, 136, 176, 186, 186, 194, 195, 205, 205, 214, 239, 252, 257, 261, 261, 264, 284, 284, 324, 353, 353, 445, 463, 471, 471, 500, 505], "highest_longitudinal_frequency_at_gamma_cm-1": 547, "frequencies_at_zone_boundary_cm-1": {"q = (0, 0, 1)": [22, 22, 91, 91, 98, 104, 104, 106, 124, 124, 156, 165, 180, 180, 198, 206, 206, 211, 214, 217, 241, 252, 252, 275, 281, 293, 293, 342, 354, 354, 473, 473, 481, 487, 491, 556], "q = (1/2, 1/2, 0)": [55, 68, 74, 83, 90, 98, 109, 109, 113, 127, 138, 162, 179, 190, 202, 208, 221, 221, 226, 228, 244, 254, 260, 268, 280, 289, 315, 321, 327, 417, 460, 462, 468, 481, 485, 525], "q = (1/2, 0, 1/2)": [58, 58, 79, 86, 92, 101, 110, 114, 116, 141, 142, 168, 171, 179, 190, 191, 215, 219, 228, 231, 239, 242, 255, 278, 281, 297, 316, 319, 362, 371, 455, 463, 468, 490, 506, 523]}, "dispersion_cm-1": {"(ζ, 0, 0)": {"ζ = 0": [0, 0, 0, 71, 72, 73, 108, 109, 124, 136, 159, 177, 186, 188, 194, 195, 205, 214, 219, 239, 251, 257, 261, 264, 283, 284, 324, 338, 353, 362, 445, 463, 471, 500, 505, 521], "ζ = 1/2*": [58, 64, 71, 87, 91, 97, 107, 121, 127, 139, 141, 166, 172, 178, 182, 207, 210, 217, 222, 232, 242, 242, 257, 279, 280, 303, 306, 333, 344, 375, 456, 468, 468, 494, 500, 521], "ζ = 1": [22, 22, 91, 91, 98, 104, 104, 106, 124, 124, 156, 165, 180, 180, 198, 206, 206, 211, 214, 217, 241, 252, 252, 275, 281, 293, 293, 342, 354, 354, 473, 473, 481, 487, 491, 556]}, "(ζ, ζ, 0)": {"ζ = 0": [0, 0, 0, 71, 72, 73, 108, 109, 124, 136, 159, 177, 186, 188, 194, 195, 205, 214, 219, 239, 251, 257, 261, 264, 283, 284, 324, 338, 353, 362, 445, 463, 471, 500, 505, 521], "ζ = 1/4*": [40, 48, 75, 76, 89, 91, 106, 110, 120, 139, 139, 172, 177, 182, 185, 204, 215, 218, 222, 240, 249, 260, 260, 262, 271, 301, 305, 332, 343, 389, 454, 463, 467, 494, 495, 522], "ζ = 1/2": [55, 68, 74, 83, 90, 98, 109, 109, 113, 127, 138, 162, 179, 190, 202, 208, 221, 221, 226, 228, 244, 254, 260, 268, 280, 289, 315, 321, 327, 417, 460, 462, 468, 481, 485, 525]}, "(0, 0, ζ)": {"ζ = 0": [0, 0, 0, 71, 72, 72, 108, 108, 128, 136, 136, 186, 186, 192, 195, 199, 205, 205, 214, 239, 257, 261, 261, 264, 284, 284, 297, 324, 353, 353, 463, 471, 471, 500, 505, 547], "ζ = 1/2*": [23, 30, 66, 78, 86, 87, 100, 111, 126, 129, 138, 182, 182, 189, 196, 202, 209, 209, 214, 230, 236, 246, 267, 272, 288, 289, 295, 334, 351, 353, 469, 471, 473, 496, 498, 551], "ζ = 1": [22, 22, 91, 91, 98, 104, 104, 106, 124, 124, 156, 165, 180, 180, 198, 206, 206, 211, 214, 217, 241, 252, 252, 275, 281, 293, 293, 342, 354, 354, 473, 473, 481, 487, 491, 556]}}, "density_of_states": {"bin_width_cm-1": 40, "percent_of_modes": [1, 8, 14, 7, 11, 15, 13, 6, 5, 3, 0, 8, 6, 2]}, "mean_frequency_cm-1": 243, "mean_frequency_by_element_cm-1": {"Na": 176, "Bi": 110, "Cu": 213, "F": 275}, "debye_temperature_of_the_mean_frequency_K": 466, "widest_gap_cm-1": 28, "branch_groups": [{"branches": 30, "range_cm-1": [0, 417], "kinetic_energy_percent": {"F": 64, "Cu": 16}}, {"branches": 5, "range_cm-1": [445, 506], "kinetic_energy_percent": {"F": 81, "Cu": 19}}, {"branches": 1, "range_cm-1": [515, 556], "kinetic_energy_percent": {"F": 75, "Cu": 24}}], "zero_point_energy_meV_per_atom": 45.2, "vibrational_free_energy_meV_per_atom": {"50 K": 45, "100 K": 42, "200 K": 28, "298 K": 4, "600 K": -109, "1000 K": -317}, "vibrational_entropy_J_per_K_mol_atoms": {"50 K": 2.6, "100 K": 8.2, "200 K": 19.0, "298 K": 27.2, "600 K": 43.4, "1000 K": 55.8}, "isochoric_heat_capacity_J_per_K_mol_atoms": {"50 K": 5.0, "100 K": 11.8, "200 K": 19.0, "298 K": 21.8, "600 K": 24.1, "1000 K": 24.6}, "isochoric_specific_heat_at_298_K_J_per_g_K": 0.511, "mean_on_site_force_constant_N_per_m": {"Na": 44, "Bi": 208, "Cu": 255, "F": 104}, "rms_displacement_along_one_axis_at_298_K_Å": {"Na": 0.121, "Bi": 0.085, "Cu": 0.099, "F": 0.129}, "rms_displacement_along_one_axis_at_0_K_Å": {"Na": 0.067, "Bi": 0.032, "Cu": 0.045, "F": 0.067}, "rms_displacement_by_axis_at_298_K_Å": {"Na": {"c": 0.126, "perpendicular to c": 0.119}, "Bi": {"c": 0.079, "perpendicular to c": 0.087}, "Cu": {"c": 0.091, "perpendicular to c": 0.103}, "F": {"c": 0.136, "perpendicular to c": 0.125}}}, "ground_state": {"method": "r²SCAN", "program": "dft", "energy_above_hull_meV_per_atom": 0, "magnetic_order": "antiferromagnetic"}, "notes_on_the_results": {"notes": ["For the interpolation, each force constant, apart from the dipoles' part, which is summed by Ewald's method, is shared among its pair's periodic images, with weights that fall as the seventh power of their distance, and the shares are then adjusted to meet Born and Huang's conditions of rotational invariance and zero stress. That leaves the modes at the superlattice's own wavevectors as they were calculated.", "The zone's boundary is listed only where a wave doubles the cell. The softest mode there has 57% of its kinetic energy on F and 35% on Bi, and moves the atoms mostly perpendicular to c. F moves furthest.", "The forces are those of its calculated antiferromagnetic order at 0 K.", "The dispersion's lines are in the reciprocal axes of the conventional cell, and run from Γ up to the wave that doubles the primitive cell. A point with * is interpolated, which is least sure for the lowest branches, and can make a real mode imaginary, or an imaginary one real. At ζ = 0 the longitudinal modes have their shift for that direction.", "The remaining notes are on the crystal's structure and ground state.", "Without a U, the gap in r²SCAN of a compound with moments on an open d shell can be several times too narrow."]}, "run_times": {"this_property": ["r²SCAN single point (24 atoms, 64 k-points, spin-polarised): 66 s on 4 vCPUs (Intel Xeon).", "r²SCAN single point, 45 runs (spin-polarised): from 15 s (24 atoms, 64 k-points) to 1.8 min (48 atoms, 32 k-points) on 16 vCPUs (Intel Xeon), summing to 43 min.", "PBEsol+U single point, 5 runs (24 atoms, spin-polarised): from 16 s (16 k-points, light settings) to 45 s (128 k-points) on 4 vCPUs (Intel Xeon), summing to 2.1 min.", "PBEsol+U search for the lowest filling of the orbitals, 2 runs (24 atoms, 8 k-points, spin-polarised, light settings): 12 to 26 s each on 4 vCPUs (Intel Xeon).", "PBEsol+U relaxation (24 atoms, 36 k-points, spin-polarised, 6 steps): 16 s on 16 vCPUs (Intel Xeon).", "PBEsol+U single point with band energies, 2 runs (24 atoms, 128 k-points, spin-polarised): 26 s (bands at 19 k-points) and 35 s (bands at 43 k-points) on 16 vCPUs (Intel Xeon).", "PBEsol+U DFPT permittivity and Born charges with their ground state (24 atoms, 75 k-points, further k-points of its own for the field's response, spin-polarised): 40 s on 16 vCPUs (Intel Xeon).", "phonopy, phonon spectrum and thermal properties from given force constants (12 atoms): 11 s on 4 vCPUs (Intel Xeon).", "phonopy, phonon spectrum and thermal properties from given force constants (12 atoms): 16 s on 1 vCPU (Intel Xeon).", "phonopy, phonon density of states from given force constants (12 atoms): 7 s on 1 vCPU (Intel Xeon).", "phonopy, phonon dispersion from given force constants (12 atoms): 1 s on 1 vCPU (Intel Xeon).", "Together these used 12 vCPU-hours."]}}